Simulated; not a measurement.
{"formula": "PtSnTe", "space_group": "Pca2_1", "property": "surface energy and work function", "of": {"face": "(1 0 0)", "termination": "SnTe, with 2 Pt at 0.83 Å beneath it as cut"}, "method": {"name": "r²SCAN on a slab", "program": "dft", "known_error": "In our r²SCAN tests, work functions were 0.2 eV too low on average and up to 0.7 (37 faces of 16 crystals), and five elements' mean surface energies within 21% of measurement; compounds' are untested."}, "notes": ["The surface stress is rough: in our test on one face of a metal, it went from 0.8 to 1.9 N/m with the mesh and the thickness.", "The cut breaks 4.7 Pt–Sn (2.68 Å) and 4.7 Pt–Te (2.74 Å) bonds per nm², for the two new faces together.", "The slab is bare and stoichiometric. A learned potential (PET-OMat) chose its cut and starting positions, from which r²SCAN relaxed it. A reconstruction may have been missed, and no other thickness was tried.", "The values leave out spin–orbit coupling."], "caution": "The crystal's structure or ground state is in some doubt; see the notes after the results.", "values": {"surface_energy_J_per_m2": 0.86, "work_function_eV": 4.68, "tensile_surface_stress_averaged_over_directions_N_per_m": -0.7, "outer_atoms_move_out_from_slab_middle_A": {"Te": 0.06, "Sn": -0.28}}, "structure": {"cell": {"a": 6.542, "b": 6.567, "c": 6.528}, "sites": [["Pt", "4a", 0.0043, 0.2452, 0], ["Sn", "4a", 0.1286, 0.1189, 0.37], ["Te", "4a", 0.1247, 0.6287, 0.1229]], "relaxed_in": "r²SCAN", "starting_structure": "a calculated one from the Materials Cloud three-dimensional crystals database, as copied in the data set Massive Atomic Diversity", "slab": {"atoms": 24, "thickness_A": 13.1, "surface_cell": {"a": 6.53, "b": 6.57, "gamma": 90.0}}}, "ground_state": {"method": "r²SCAN", "program": "dft", "energy_above_hull_meV_per_atom": 0, "magnetic_order": "none"}, "notes_on_the_results": {"notes": ["The remaining notes are on the crystal's structure and ground state.", "Without spin–orbit coupling, a narrow gap in r²SCAN of a compound of Sb, Te, Hg or Tl can be too wide as well as too narrow."]}, "run_times": {"this_property": ["The learned potential PET-OMat, first guess at the structure, which DFT may not use (12 atoms): 14 s on 4 vCPUs (Intel Xeon).", "The learned potential PET-OMat, screening and relaxations of candidate slabs, 3 runs (at most 128 atoms): from 72 s (1 face) to 5.2 min (12 faces) on 16 vCPUs (AMD EPYC), summing to 8.3 min.", "r²SCAN relaxation in a fixed cell, 3 runs (24 atoms, 36 k-points, cell with vacuum): from 43 s (5 steps) to 53 s (6 steps) on 16 vCPUs (AMD EPYC), summing to 2.5 min.", "r²SCAN single point, 5 runs: from 28 s (12 atoms, 810 k-points) to 74 s (24 atoms, 81 k-points, cell with vacuum) on 16 vCPUs (AMD EPYC), summing to 3.7 min.", "r²SCAN single point (12 atoms, 810 k-points): 2.3 min on 4 vCPUs (Intel Xeon 6975P-C).", "Together these used 4.0 vCPU-hours.", "These runs were for 3 cuts of its faces together."]}}